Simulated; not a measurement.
{"material": "SnS on GaTe", "family": "stacked monolayers of unlike semiconductors", "design": {"first": "GaTe", "second": "SnS"}, "what": "The band offsets of one monolayer on another. The barrier for an electron is the second sheet's conduction edge less the first's, and for a hole the first's valence edge less the second's. Where a sheet's two faces are of different elements, the one named last faces the other sheet. A polar sheet's free structure may be given either way up. No sheet's stability was tested. Structures are Cartesian, in Å.", "method": "Each free sheet is relaxed in r²SCAN+rVV10 within its structure type, after a rough relaxation in PBEsol. Its band edges against the vacuum are HSE06's, with r²SCAN's shift by spin–orbit coupling. A slightly strained common cell, relaxed in r²SCAN+rVV10, adds the dipole that joining makes. It stands for a twisted or incommensurate stack, on which the spacing and binding depend. The sheets' mixing of states and screening of each other are left out, as are excitons, and an alloy is one ordered cell. All is in VASP, without spin polarisation.", "check_against_measurements": {"summary": "No barrier for electrons was scored against a measurement in this family. Five between dichalcogenides of Mo, W or Pt were missed by 0.07 eV on average (Baranowski 2017, Li 2021, Catanzaro 2023, Zhao 2024, Zhang 2025). The one that was found for another sheet, from MoS₂ into BN, is converted from two measurements for holes that disagree (Xing 2020, Huberich 2026), and the calculation is 1.3 eV under their mean. The barrier for holes failed its check, mostly through doubtful measurements that it missed by up to 2.8 eV, as from WSe₂ into SnS₂ (Zribi 2019). It was 0.4 to 0.5 eV too small into BN from three dichalcogenides (Ulstrup 2019, Sushko 2020, Magorrian 2022), and 0.4 too large from MoSe₂ into PbI₂ (Xiao 2020). From WS₂ into GaS it is 0.97 eV, against 0.58 for stoichiometric GaS and 0.92 for a sulphur-poor film (Lu 2021). The least change below is a guess from those misses. No binding energy was checked.", "properties": {"barrier for electrons": {"bar": "unchecked", "least_change_taken_as_resolved": "0.6 eV"}}, "failed": {"barrier for holes": "an error in a change of 1.12 eV, against a bar of 0.35 and 1.07 for predicting no change, mostly through three doubtful measurements among nine"}}, "caution": "Some of these results are doubtful; see the notes after them.", "first": {"name": "GaTe", "formula": "GaTe", "structure_type": "like GaSe, with pairs of bonded cations", "edges_against_the_facing_vacuum_eV": {"r2SCAN": {"valence": -5.518, "conduction": -3.681}, "HSE06": {"valence": -5.756, "conduction": -3.521}, "HSE06_with_spin_orbit_shift": {"valence": -5.625, "conduction": -3.519}}, "edges_in_this_cell's_zone": ["0.13 Å⁻¹ from Γ", "M"], "gap_eV": 2.105, "least_direct_gap_eV": 2.52, "vacuum_rise_from_far_to_facing_side_eV": -0.0, "before_relaxing": {"symbols": ["Te", "Ga", "Ga", "Te"], "cell": [[4.004, 0.0, 0.0], [-2.002, 3.467566, 0.0], [0.0, 0.0, 18.819911]], "positions": [[0.0, 2.31171, 7.0], [0.0, 0.0, 8.189956], [0.0, 0.0, 10.629956], [0.0, 2.31171, 11.819911]]}, "relaxed": {"symbols": ["Te", "Ga", "Ga", "Te"], "cell": [[4.06497, 0.0, 0.0], [-2.032485, 3.520367, 0.0], [0.0, 0.0, 18.949462]], "positions": [[-0.0, 2.346911, 7.0], [-0.0, 0.0, 8.26209], [-0.0, 0.0, 10.687373], [-0.0, 2.346911, 11.949462]]}}, "second": {"name": "SnS", "formula": "SnS", "structure_type": "puckered, like black phosphorus", "edges_against_the_facing_vacuum_eV": {"r2SCAN": {"valence": -4.925, "conduction": -3.03}, "HSE06": {"valence": -5.128, "conduction": -2.912}, "HSE06_with_spin_orbit_shift": {"valence": -5.123, "conduction": -2.997}}, "edges_in_this_cell's_zone": ["0.56 Å⁻¹ from Γ", "0.66 Å⁻¹ from Γ"], "gap_eV": 2.126, "least_direct_gap_eV": 2.324, "vacuum_rise_from_far_to_facing_side_eV": -0.0, "before_relaxing": {"symbols": ["Sn", "S", "Sn", "S"], "cell": [[4.026, 0.0, 0.0], [0.0, 4.4408, 0.0], [0.0, 0.0, 16.5864]], "positions": [[0.0, 0.177632, 9.5864], [2.013, 2.042768, 9.5864], [2.013, 2.398032, 7.0], [0.0, -0.177632, 7.0]]}, "relaxed": {"symbols": ["Sn", "S", "Sn", "S"], "cell": [[3.966142, 0.0, 0.0], [0.0, 4.347258, 0.0], [0.0, 0.0, 16.953471]], "positions": [[0.0, 0.215361, 9.953471], [1.983071, 1.958268, 9.53263], [1.983071, 2.38899, 7.0], [0.0, 4.131897, 7.420841]]}}, "alignment": "type II, with electrons in GaTe and holes in SnS, 1.53 eV apart", "barriers_from_first_into_second_eV": {"electron": 0.593, "hole": -0.572}, "stack": {"principal_strains": [[0.0215, -0.0183], [0.0194, -0.0202]], "spacing_A": 3.536, "rigid_binding_meV_per_A2": 15.94, "rise_of_second_sheet_by_the_dipole_eV": 0.071, "before_relaxing": {"symbols": ["Te", "Ga", "Ga", "Te", "Te", "Ga", "Ga", "Te", "Te", "Ga", "Ga", "Te", "Te", "Ga", "Ga", "Te", "Te", "Ga", "Ga", "Te", "Te", "Ga", "Ga", "Te", "Te", "Ga", "Ga", "Te", "Te", "Ga", "Ga", "Te", "Te", "Ga", "Ga", "Te", "Te", "Ga", "Ga", "Te", "Te", "Ga", "Ga", "Te", "Te", "Ga", "Ga", "Te", "Sn", "S", "Sn", "S", "Sn", "S", "Sn", "S", "Sn", "S", "Sn", "S", "Sn", "S", "Sn", "S", "Sn", "S", "Sn", "S", "Sn", "S", "Sn", "S", "Sn", "S", "Sn", "S", "Sn", "S", "Sn", "S", "Sn", "S", "Sn", "S", "Sn", "S", "Sn", "S"], "cell": [[11.98398, 0.0, 0.0], [-4.174019, 14.369688, 0.0], [0.0, 0.0, 25.871933]], "positions": [[5.887364, 8.382318, 7.0], [5.857471, 10.777266, 8.26209], [5.857471, 10.777266, 10.687373], [5.887364, 8.382318, 11.949462], [7.929534, 4.789896, 7.0], [7.899641, 7.184844, 8.26209], [7.899641, 7.184844, 10.687373], [7.929534, 4.789896, 11.949462], [9.971704, 1.197474, 7.0], [9.94181, 3.592422, 8.26209], [9.94181, 3.592422, 10.687373], [9.971704, 1.197474, 11.949462], [1.892704, 8.382318, 7.0], [1.862811, 10.777266, 8.26209], [1.862811, 10.777266, 10.687373], [1.892704, 8.382318, 11.949462], [3.934874, 4.789896, 7.0], [3.904981, 7.184844, 8.26209], [3.904981, 7.184844, 10.687373], [3.934874, 4.789896, 11.949462], [5.977044, 1.197474, 7.0], [5.94715, 3.592422, 8.26209], [5.94715, 3.592422, 10.687373], [5.977044, 1.197474, 11.949462], [3.845194, 11.97474, 7.0], [7.98932, 0.0, 8.26209], [7.98932, 0.0, 10.687373], [3.845194, 11.97474, 11.949462], [-2.101956, 8.382318, 7.0], [-2.131849, 10.777266, 8.26209], [-2.131849, 10.777266, 10.687373], [-2.101956, 8.382318, 11.949462], [-0.059786, 4.789896, 7.0], [-0.08968, 7.184844, 8.26209], [-0.08968, 7.184844, 10.687373], [-0.059786, 4.789896, 11.949462], [1.982383, 1.197474, 7.0], [1.95249, 3.592422, 8.26209], [1.95249, 3.592422, 10.687373], [1.982383, 1.197474, 11.949462], [-0.149466, 11.97474, 7.0], [3.99466, 0.0, 8.26209], [3.99466, 0.0, 10.687373], [-0.149466, 11.97474, 11.949462], [7.839854, 11.97474, 7.0], [0.0, 0.0, 8.26209], [0.0, 0.0, 10.687373], [7.839854, 11.97474, 11.949462], [5.519663, 11.523377, 15.918462], [5.435084, 8.934186, 16.339303], [5.755268, 8.649439, 18.871933], [8.431079, 8.934186, 18.451092], [8.751263, 8.649439, 15.918462], [8.666684, 6.060249, 16.339303], [8.986867, 5.775502, 18.871933], [-0.321301, 6.060249, 18.451092], [-0.472327, 11.523377, 15.918462], [-0.556906, 8.934186, 16.339303], [-0.236723, 8.649439, 18.871933], [2.439089, 8.934186, 18.451092], [2.759272, 8.649439, 15.918462], [2.674694, 6.060249, 16.339303], [2.994877, 5.775502, 18.871933], [5.670689, 6.060249, 18.451092], [5.990872, 5.775502, 15.918462], [5.906293, 3.186311, 16.339303], [6.226477, 2.901564, 18.871933], [8.902289, 3.186311, 18.451092], [9.222472, 2.901564, 15.918462], [9.137893, 0.312373, 16.339303], [5.284058, 14.397314, 18.871933], [12.133888, 0.312373, 18.451092], [-0.001118, 5.775502, 15.918462], [-0.085697, 3.186311, 16.339303], [0.234487, 2.901564, 18.871933], [2.910298, 3.186311, 18.451092], [3.230482, 2.901564, 15.918462], [3.145903, 0.312373, 16.339303], [-0.707932, 14.397314, 18.871933], [6.141898, 0.312373, 18.451092], [2.288063, 14.397314, 15.918462], [2.203484, 11.808124, 16.339303], [2.523668, 11.523377, 18.871933], [5.199479, 11.808124, 18.451092], [-3.703927, 14.397314, 15.918462], [8.195474, 11.808124, 16.339303], [8.515658, 11.523377, 18.871933], [-0.792511, 11.808124, 18.451092]]}, "relaxed": {"symbols": ["Te", "Ga", "Ga", "Te", "Te", "Ga", "Ga", "Te", "Te", "Ga", "Ga", "Te", "Te", "Ga", "Ga", "Te", "Te", "Ga", "Ga", "Te", "Te", "Ga", "Ga", "Te", "Te", "Ga", "Ga", "Te", "Te", "Ga", "Ga", "Te", "Te", "Ga", "Ga", "Te", "Te", "Ga", "Ga", "Te", "Te", "Ga", "Ga", "Te", "Te", "Ga", "Ga", "Te", "Sn", "S", "Sn", "S", "Sn", "S", "Sn", "S", "Sn", "S", "Sn", "S", "Sn", "S", "Sn", "S", "Sn", "S", "Sn", "S", "Sn", "S", "Sn", "S", "Sn", "S", "Sn", "S", "Sn", "S", "Sn", "S", "Sn", "S", "Sn", "S", "Sn", "S", "Sn", "S"], "cell": [[11.98398, 0.0, 0.0], [-4.174019, 14.369688, 0.0], [0.0, 0.0, 25.448958]], "positions": [[5.894081, 8.399836, 7.01067], [5.854455, 10.766954, 8.274917], [5.855206, 10.766449, 10.709512], [5.891418, 8.402468, 11.989024], [7.936693, 4.809884, 7.002688], [7.897395, 7.173918, 8.272259], [7.884708, 7.170962, 10.708341], [7.930747, 4.806397, 11.981308], [9.974654, 1.208629, 7.013461], [9.928873, 3.578856, 8.272115], [9.921192, 3.56771, 10.701946], [9.979361, 1.202263, 11.975681], [1.896288, 8.388147, 7.005765], [1.857126, 10.757641, 8.26053], [1.863118, 10.760277, 10.681441], [1.879608, 8.380903, 11.925211], [3.939387, 4.807965, 7.000323], [3.904082, 7.173012, 8.269533], [3.915619, 7.170017, 10.700376], [3.940084, 4.810097, 11.9773], [5.985687, 1.216821, 7.006162], [5.944261, 3.587918, 8.263683], [5.94259, 3.599118, 10.69258], [5.974171, 1.238144, 11.947757], [3.850824, 11.989907, 7.01116], [7.980547, -0.011678, 8.274766], [7.979607, -0.011554, 10.705505], [3.833655, 11.985889, 11.967247], [-2.099727, 8.398636, 7.003934], [-2.136098, 10.764168, 8.267625], [-2.149768, 10.762597, 10.699876], [-2.081915, 8.384584, 11.952424], [-0.057867, 4.791777, 7.007044], [-0.10148, 7.163009, 8.257169], [-0.10319, 7.152976, 10.676121], [-0.050975, 4.781126, 11.934913], [1.983751, 1.212166, 7.0], [1.954297, 3.579612, 8.265283], [1.967851, 3.573555, 10.693128], [1.993662, 1.211271, 11.967515], [-0.145423, 11.98946, 7.008939], [3.990506, -0.006395, 8.25725], [3.993368, 0.007027, 10.681119], [-0.132893, 12.000749, 11.914126], [7.84372, 11.989758, 7.010823], [-0.000936, -0.010484, 8.271104], [0.002392, -0.013909, 10.702866], [7.846687, 11.990405, 11.981413], [5.561244, 11.551188, 15.489464], [5.439759, 8.900264, 15.903371], [5.784894, 8.675522, 18.439766], [8.419646, 8.899276, 18.044878], [8.743521, 8.694419, 15.494636], [8.654482, 6.029661, 15.866527], [8.998654, 5.808205, 18.416698], [-0.339021, 6.02154, 18.059604], [-0.487596, 11.560023, 15.552902], [-0.577019, 8.891718, 15.86886], [-0.226555, 8.681146, 18.420819], [2.417491, 8.896607, 18.073541], [2.791641, 8.705267, 15.533784], [2.661517, 6.02953, 15.857398], [3.01231, 5.806001, 18.405411], [5.65023, 6.02959, 18.001944], [6.013629, 5.80714, 15.458124], [5.889685, 3.151244, 15.852134], [6.246212, 2.93274, 18.407132], [8.882191, 3.154158, 18.008596], [9.244364, 2.932905, 15.465348], [9.127113, 0.273882, 15.87853], [9.482503, 0.057468, 18.421138], [0.132652, 0.279698, 18.011298], [0.004168, 5.838696, 15.509976], [-0.10378, 3.155998, 15.856413], [0.251364, 2.934384, 18.406575], [2.88978, 3.156344, 18.010333], [3.246593, 2.93323, 15.468274], [3.127935, 0.273156, 15.863369], [3.478658, 0.063851, 18.419115], [6.121252, 0.280895, 18.0479], [6.482792, 0.042544, 15.51225], [2.181646, 11.757693, 15.872906], [2.539892, 11.551847, 18.420888], [5.176306, 11.775534, 18.020868], [0.480265, 0.055086, 15.472628], [8.196415, 11.772766, 15.907909], [8.528914, 11.552871, 18.448958], [-0.809325, 11.77564, 18.102889]]}}, "notes_on_the_results": {"warnings": ["One barrier is too near zero for this method to settle the type of alignment."]}, "run_times": ["r²SCAN+rVV10 relaxation of a free sheet in VASP, on 8×8 k-points, 2 runs (4 atoms): 214 to 1,563 s each on 16 vCPUs (AMD EPYC).", "r²SCAN and HSE06 bands of a free sheet in VASP, on 12×12 k-points, 2 runs (4 atoms): 243 to 526 s each on 16 vCPUs (AMD EPYC).", "r²SCAN bands of a free sheet with spin–orbit coupling in VASP, on 24×24 k-points (4 atoms): 736 s on 16 vCPUs (AMD EPYC).", "r²SCAN bands of a free sheet with spin–orbit coupling in VASP, on 36×36 k-points (4 atoms): 2,094 s on 16 vCPUs (AMD EPYC).", "r²SCAN+rVV10 search for the stack's spacing in VASP, on 2×2 k-points (88 atoms): 5,832 s on 60 vCPUs (AMD EPYC).", "r²SCAN+rVV10 relaxation of the stack in VASP, on 2×2 k-points (88 atoms): 3,079 s on 60 vCPUs (Intel Xeon).", "r²SCAN+rVV10 energy and dipole of the stack in VASP, on 2×2 k-points (88 atoms): 924 s on 60 vCPUs (Intel Xeon).", "r²SCAN+rVV10 energy and dipole of the stack's lower sheet in VASP, on 2×2 k-points (48 atoms): 860 s on 60 vCPUs (AMD EPYC).", "r²SCAN+rVV10 energy and dipole of the stack's upper sheet in VASP, on 2×2 k-points (40 atoms): 891 s on 60 vCPUs (AMD EPYC)."]}